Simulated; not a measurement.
{"formula": "La3Ni8Cu", "space_group": "R3m", "property": "relaxed structure and formation energy", "method": {"name": "r²SCAN", "program": "dft", "known_error": "On alloys and other crystals with few anions or none in our tests, it missed measured formation enthalpies by 0.05 eV per atom and volumes by 1.5% on average. Its competing phases and elements may have used any of our builds. Put on one zero, their energies agreed within 0.13 meV per atom in nine of ten, but about one magnetic run in fifty ended in another state."}, "notes": ["A learned potential took the relaxation's first steps, and DFT finished it. No distortion of lower symmetry was looked for, except any that an order of spins or orbitals brings, so the crystal may be unstable against one.", "The hull is built from a list of measured and predicted phases of these elements, in the same method. Most of those were relaxed by a learned potential and then loosely by DFT, which in a few left the potential's cell as it was.", "In our tests the cohesive energies of 22 transition metals missed by 0.4 eV per atom on average, and a compound carries its elements' errors in proportion.", "The states at the Fermi level are averaged over about 0.1 eV.", "A label such as La1 counts that element's sites, in the structure's order.", "The formation energy is relative to double hcp La, ferromagnetic fcc Ni and fcc Cu.", "Our list of phases has no other structure of this formula, so none was compared."], "values": {"formation_energy_eV_per_atom": -0.215, "energy_above_hull_meV_per_atom": 43, "cohesive_energy_eV_per_atom": 4.62, "band_gap_eV": 0.0, "states_at_fermi_level_per_eV_per_atom": 0.53, "unenhanced_sommerfeld_coefficient_mJ_per_K2_per_mol_of_atoms": 1.24, "density_g_per_cm3": 8.71, "volume_Å3_per_atom": 15.09, "magnetic_order": "none", "dimensions_of_bonding": 3, "is_polar": true, "nearest_neighbours_Å": {"Ni–Ni": 2.46, "Ni–Cu": 2.71, "La–Ni": 2.78}, "neighbours": {"La1": "12 Ni (3 at 2.78, 3 at 2.92 and 6 at 3.01 Å), 3 Cu at 2.97 Å and 1 La at 3.22 Å", "La2": "12 Ni (9 at 2.96 and 3 at 3.08 Å) and 4 La at 3.22 Å", "La3": "12 Ni (6 at 2.84, 3 at 3.01 and 3 at 3.31 Å), 1 Cu at 3.03 Å and 3 La at 3.22 Å", "Ni1": "6 Ni (3 at 2.46 and 3 at 2.50 Å), 3 Cu at 2.91 Å and 3 La at 2.92 Å [icosahedron]", "Ni2": "6 Ni (3 at 2.58 and 3 at 2.59 Å) and 6 La (3 at 2.96 and 3 at 3.01 Å) [icosahedron]", "Ni3": "6 Ni at 2.46 to 2.58 Å, 4 La (1 at 2.78, 2 at 2.84 and 1 at 3.08 Å) and 2 Cu at 3.03 Å [icosahedron]", "Ni4": "6 Ni at 2.47 to 2.59 Å, 1 Cu at 2.71 Å and 5 La (2 at 2.96, 2 at 3.01 and 1 at 3.31 Å) [icosahedron]", "Cu": "12 Ni (3 at 2.71, 3 at 2.91 and 6 at 3.03 Å) and 4 La (3 at 2.97 and 1 at 3.03 Å)"}, "lowest_mixture_of_other_formulas": [{"formula": "La7Ni16", "space_group": "I-42m", "share_of_atoms": 0.473, "formation_energy_eV_per_atom": -0.278, "structure_is_from": "the Materials Project"}, {"formula": "La2Ni7", "space_group": "P6_3/mmc", "share_of_atoms": 0.327, "formation_energy_eV_per_atom": -0.257, "structure_is_from": "the Materials Project"}, {"formula": "La2Ni5Cu5", "space_group": "Pmmm", "share_of_atoms": 0.2, "formation_energy_eV_per_atom": -0.212, "structure_is_from": "the Materials Project"}], "energy_above_that_mixture_meV_per_atom": 43}, "structure": {"cell": {"a": 5.02, "c": 24.897}, "sites": [["La", "3a", 0, 0, 0], ["La", "3a", 0, 0, 0.1292], ["La", "3a", 0, 0, 0.5188], ["Ni", "3a", 0, 0, 0.3186], ["Ni", "3a", 0, 0, 0.8199], ["Ni", "9b", 0.1679, 0.8321, 0.9052], ["Ni", "9b", 0.1693, 0.8307, 0.3998], ["Cu", "3a", 0, 0, 0.6403]], "relaxed_in": "r²SCAN", "before_relaxation": {"source": "a calculated one from the Alexandria database", "space_group": "R3m", "cell": {"a": 5.067, "c": 25.097}, "sites": [["La", "3a", 0, 0, 0], ["La", "3a", 0, 0, 0.1295], ["La", "3a", 0, 0, 0.5186], ["Ni", "3a", 0, 0, 0.3186], ["Ni", "3a", 0, 0, 0.8198], ["Ni", "9b", 0.1679, 0.8321, 0.9047], ["Ni", "9b", 0.1689, 0.8311, 0.4002], ["Cu", "3a", 0, 0, 0.64]]}}, "notes_on_the_results": {"notes": ["The relaxed crystal is itself among the listed phases, one from Alexandria.", "No lower state came from starting with parallel or opposed spins."]}, "run_times": {"relaxation_and_ground_state": ["The learned potential PET-OMat, first guess at the structure, which DFT may not use (12 atoms): 10 s on 4 vCPUs (Intel Xeon).", "r²SCAN single point, 10 runs (12 atoms): from 16 s (256 k-points, light settings) to 41 s (196 k-points, spin-polarised, light settings) on 4 vCPUs (AMD EPYC), summing to 5.0 min.", "r²SCAN single point, 3 runs (spin-polarised, light settings): from 18 s (12 atoms, 196 k-points) to 68 s (24 atoms, 128 k-points) on 16 vCPUs (AMD EPYC), summing to 2.2 min.", "r²SCAN relaxation (12 atoms, 242 k-points, 6 steps): 13 s on 16 vCPUs (AMD EPYC).", "r²SCAN single point with band energies (12 atoms, 256 k-points, bands at 150 k-points): 18 s on 16 vCPUs (AMD EPYC).", "Together these used 64 vCPU-minutes."]}}